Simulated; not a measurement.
{"formula": "LaGaOSe2", "space_group": "Pca2_1", "property": "lattice thermal conductivity", "of": {"temperature_K": 600}, "method": {"name": "the phonons' Boltzmann equation with three-phonon, four-phonon and isotope scattering, and wave-like tunnelling between branches, on forces from r²SCAN", "program": "The DFT code, phono3py 4.13 and FourPhonon 1.3, with our own scripts for the force constants", "known_error": "In our test of r²SCAN near 300 K on 44 crystals that are bonded in three dimensions, it lay typically 13% above single crystals' measured values and 50% above polycrystals', and one in ten was off by a factor of 2."}, "notes": ["The crystal is taken as perfectly ordered, and any mixing of its elements on one kind of site, as in a solid solution, would usually lower the conductivity, and greatly if their masses differ widely.", "The conductivity is a mean over directions, for the perfect lattice as it is at 0 K, whether or not that survives to this temperature.", "The force constants were fitted to the forces in 70 randomly displaced supercells, with Born charges found by perturbation theory with r²SCAN.", "The strongest bonds set the cubic forces' share, which says little of a loosely held atom.", "The carriers' medians are weighted by the heat that each mode carries, and that of the free path needn't be the product of the other two. These medians follow whichever modes still carry the heat, so more scattering can raise them.", "The carriers' speed along a direction is only its part that way, and the figures that name no direction are of the mean.", "Branches are counted from the lowest at each wavevector.", "The phonons' mesh has 405 wavevectors, and a listed mode's share of the heat is that of all its equivalent wavevectors together. The modes nearest Γ also stand for the longer waves that the mesh misses, so their shares, and those of the lowest frequencies, depend on the mesh.", "Tunnelling between branches is in the conductivity, and is left out of the shares of the heat and of the medians.", "An element's sites are numbered in the order in which the structure lists them.", "Wavevectors q are in the reciprocal axes of the conventional cell.", "The remaining notes are on the crystal's structure and ground state.", "The gap in r²SCAN is typically 20 to 30% too narrow, by our tests."], "values": {"conductivity_W_per_m_K": 2.0, "conductivity_by_axis_W_per_m_K": {"a": 2.2, "b": 1.1, "c": 2.6}, "isotopically_pure_conductivity_W_per_m_K": 2.0, "conductivity_in_100_nm_grains_W_per_m_K": 1.6, "conductivity_by_axis_within_one_100_nm_grain_W_per_m_K": {"a": 1.9, "b": 0.78, "c": 2.2}, "frequency_below_which_heat_is_carried_in_100_nm_grains_cm-1": {"50%": 54, "90%": 271}, "percent_of_heat_by_the_lowest_three_branches_in_100_nm_grains": 53, "lattice_thermal_diffusivity_mm2_per_s": 1.1, "isochoric_heat_capacity_MJ_per_m3_K": 1.84, "heat_carriers": {"median_free_path_nm": 15, "median_speed_km_per_s": 2.0, "median_lifetime_ps": 8.2, "percent_of_heat_capacity_that_carries_half_the_heat": 1.8}, "heat_carriers_along_the_best_direction": {"median_speed_km_per_s": 1.5, "median_lifetime_ps": 7.6, "percent_of_heat_capacity_that_carries_half_the_heat": 1.6}, "heat_carriers_along_the_worst_direction": {"median_speed_km_per_s": 1.5, "median_lifetime_ps": 13, "percent_of_heat_capacity_that_carries_half_the_heat": 0.21}, "frequency_below_which_heat_is_carried_cm-1": {"50%": 48, "90%": 214}, "percent_of_heat_by_frequency_cm-1": {"0 to 50": 52, "50 to 100": 32, "100 to 150": 4, "150 to 200": 2, "200 to 250": 2, "250 to 300": 2, "300 to 350": 3, "over 350": 3}, "percent_of_heat_by_branch": {"1": 23, "2": 19, "3": 20, "4": 7, "5": 6, "6": 4, "7 to 60": 22}, "modes_that_carry_the_most_heat": [{"branch": 3, "at": "q = (0, 1/5, 0)", "equivalent_wavevectors": 2, "frequency_cm-1": 19, "speed_km_per_s": 3.5, "lifetime_ps": 59, "percent_of_heat": 3.1}, {"branch": 1, "at": "q = (1/9, 0, 0)", "equivalent_wavevectors": 2, "frequency_cm-1": 14, "speed_km_per_s": 2.3, "lifetime_ps": 71, "percent_of_heat": 1.9}, {"branch": 3, "at": "q = (0, 0, 1/9)", "equivalent_wavevectors": 2, "frequency_cm-1": 28, "speed_km_per_s": 4.4, "lifetime_ps": 18, "percent_of_heat": 1.8}, {"branch": 1, "at": "q = (0, 0, 1/9)", "equivalent_wavevectors": 2, "frequency_cm-1": 14, "speed_km_per_s": 2.3, "lifetime_ps": 65, "percent_of_heat": 1.7}, {"branch": 3, "at": "q = (1/9, 0, 1/9)", "equivalent_wavevectors": 4, "frequency_cm-1": 34, "speed_km_per_s": 3.5, "lifetime_ps": 15, "percent_of_heat": 1.6}, {"branch": 3, "at": "q = (0, 1/5, 1/9)", "equivalent_wavevectors": 4, "frequency_cm-1": 34, "speed_km_per_s": 3.9, "lifetime_ps": 13, "percent_of_heat": 1.6}, {"branch": 1, "at": "q = (1/9, 1/5, 1/9)", "equivalent_wavevectors": 8, "frequency_cm-1": 22, "speed_km_per_s": 2.1, "lifetime_ps": 25, "percent_of_heat": 1.6}, {"branch": 3, "at": "q = (1/9, 1/5, 1/9)", "equivalent_wavevectors": 8, "frequency_cm-1": 40, "speed_km_per_s": 3.2, "lifetime_ps": 10, "percent_of_heat": 1.5}], "heat_capacity_weighted_anharmonic_linewidth_percent_of_frequency": 3.7, "cubic_forces_at_classical_thermal_displacements_percent_of_harmonic": 24, "four_phonon_percent_of_heat_carrying_phonons_scattering": 11, "tunnelling_percent_of_conductivity": 11}, "structure": {"cell": {"a": 6, "b": 12.294, "c": 5.978}, "sites": [["La", "4a", 0.0025, 0.0953, 0], ["Ga", "4a", 0.0787, 0.3985, 0.4099], ["O", "4a", 0.2507, 0.9986, 0.7469], ["Se", "4a", 0.0068, 0.7795, 1.0021], ["Se", "4a", 0.0279, 0.4155, 1.0062]], "relaxed_in": "r²SCAN", "starting_structure": "a calculated one from the Materials Project"}, "ground_state": {"method": "r²SCAN", "program": "dft", "energy_above_hull_meV_per_atom": 0, "magnetic_order": "none"}, "notes_on_the_results": {"notes": ["The conductivity would be 13% higher without four-phonon scattering, and unchanged in the relaxation-time approximation.", "Our own correction for the longest sound waves, which phono3py's mesh samples poorly, gives 9% of the conductivity.", "The grains' walls are taken to scatter every phonon. The conductivity in grains includes 0.22 W/(m K) of tunnelling, which was calculated again with the walls' scattering added to the modes' widths. The values by axis within one grain include tunnelling.", "Tunnelling isn't calculated again for the mean values without four-phonon scattering and with one isotope of each element, but is held at 0.22 W/(m K).", "By the fitted force constants, the lowest optical mode at Γ is 45 cm⁻¹, moving the atoms mostly along a, with 41% of its kinetic energy on La, 31% on Se (29% on Se2) and 25% on Ga; and the lowest mode of the waves that double the cell, at q = (0, 1/2, 0), is 29 cm⁻¹, moving the atoms mostly along c, with 72% of its kinetic energy on La and 19% on Se (18% on Se1). Under 40 cm⁻¹ the fit can be off by tens of cm⁻¹, and can hide a weak instability. A mode can be low because its atoms are heavy, so these shares needn't show which atom is held most loosely.", "A separate calculation of its harmonic spectrum, by frozen waves, found no imaginary mode at its own wavevectors."]}, "run_times": {"this_property": ["Drawing of randomly displaced supercells: 2 s on 4 vCPUs (AMD EPYC).", "r²SCAN single point, 52 runs: from 13 s (80 atoms, 2 k-points) to 54 s (100 atoms, 6 k-points) on 16 vCPUs, summing to 18 min.", "r²SCAN single point, 22 runs: from 28 s (60 atoms, 2 k-points) to 59 s (100 atoms, 1 k-point) on 4 vCPUs (AMD EPYC), summing to 15 min.", "r²SCAN DFPT permittivity and Born charges with their ground state (20 atoms, 48 k-points, further k-points of its own for the field's response): 58 s on 16 vCPUs (AMD EPYC).", "phono3py and FourPhonon, phonon Boltzmann transport with three-phonon scattering and randomly sampled four-phonon processes, after a fit of force constants to given forces (20 atoms, 405 three-phonon q-points): 5.4 min on 16 vCPUs (AMD EPYC).", "Together these used 7.4 vCPU-hours."]}}